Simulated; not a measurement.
{"step": "Ru(chd)(CO)3* + O* → Ru(CO)3* + cyclo[CH(O)CH2CH2CHCHCH]*", "abbreviations": {"chd": "1,3-cyclohexadiene, C6H8"}, "face": "Ru(0001)", "about": "Part of a network of reactions for the thermal atomic layer deposition of Ru on itself. The slab was cut from the crystal at rev-vdW-DF2's lattice (a = 2.711, c = 4.276 Å), and is 6.4 Å thick, with its lowest 50% of atoms held. In rev-vdW-DF2's tests of this slab with Cl, CO and an adatom, a finer k-mesh than the energies' moved an energy of adsorption by up to 0.01 eV (0.5%), a wider cell (where the site was the same) by 0.01 eV (0.6%), and more held layers by 0.07 eV (3.3%), where the percentages are of those energies' mean size.", "method": "Plane-wave PAW DFT in our DFT code. rev-vdW-DF2 made the structures and vibrations, from starts that learned potentials proposed, and r²SCAN+rVV10, optB88-vdW and RPBE are single points on those structures. optB88-vdW is close kin to rev-vdW-DF2, so their agreement shows little, and RPBE has no dispersion, so it binds large fragments too weakly. A star marks what is adsorbed. Each fragment is alone in its cell on a clean face, where a film that grows is crowded and rough. Energies are electronic, with no zero-point energy unless they say so. The slab is Ru100, with its lowest 50 atoms held, in a cell of 1.59 nm² by 25 Å, with a dipole correction. Its k-mesh is 2×2 shifted for structures and 3×3 shifted for energies, which are extrapolated from a Gaussian smearing of 0.2 eV. Each energy had a search for lower electronic states. rev-vdW-DF2's also tested for a magnet, and the other methods have spin only where it found one. Wavenumbers are with the slab held still, so by the reduced mass the stretch of a bond to one of its atoms is too low, by up to about half where that atom is much the lighter. Reactants and products are each at their lowest found, and apart, from runs that aren't among those timed here. For a metal complex that any cycle doses, a whole silane, H2, O2, O3 and N2O, that is only among the forms in which it lands from the gas. Atoms count as bonded within 1.22 times the sum of their covalent radii plus 0.1 Å, and hollows of different stacking aren't told apart.", "search": "The learned potential PET-MAD began 64 scans, and refined the lowest. Another learned potential climbed from 32 copies of the lowest tops. DFT tried 1 of the lowest paths, and a lower one may exist. Moves between sites and conformers are taken to be faster than the step. One calculator jumped between all these structures, which is the likely cause of any warning on its trajectory's energy.", "known_errors": ["Against 15 barriers of small molecules on Ru, Rh, Ir and NiAl, derived from measurements (three are those of functionals that match molecular beams, one of them RPBE), the mean absolute error was 0.41 eV (46% of the mean size) in rev-vdW-DF2, 0.50 (55%) in r²SCAN+rVV10, 0.35 (39%) in optB88-vdW and 0.16 (18%) in RPBE. On average rev-vdW-DF2 put the 7 from the gas 0.56 eV (77%) too low, the 5 splittings on the surface 0.29 eV (31%) too low and the 3 recombinations 0.28 eV (22%) too high. In rev-vdW-DF2, 29 differences between them of over 0.2 eV (0.87 on average) were 58% off, and 86% had the right sign. So rev-vdW-DF2 missed our pass mark (0.2 eV and 25%, with differences under 50% off and 85% right in sign). RPBE met it. Trends between faces are barely tested. No measured case had a halogen, a precursor or a large ligand, or was on Mo or a silicide.", "In all 26 whole reactions that were checked against tabulated enthalpies (of metal halides, carbonyls and RuO₄), all four methods put the way from the gaseous precursor to the film too far uphill, by a mean 1.6 to 1.9 eV a molecule (47% to 57% of the mean size). Their spread doesn't show this error, and how it's shared among the steps is unknown.", "A random 162 steps were searched again on PET-MAD alone, about three times as hard and from another seed. In rev-vdW-DF2 its top was over 0.1 eV lower (about 14% of a typical barrier) in 24, and that much higher in 11. Only 10 of the lower ones were converged saddles that lead to the products, and those were at most 0.5 eV lower.", "As a test of the program alone, VASP made r²SCAN+rVV10 single points on the same structures for 1099 steps of smaller fragments without spin. Its barriers differed from our DFT code's by a mean 0.004 eV (0.6% of their mean size), and by at most 0.03."], "outcome": "On the lowest proposed path DFT couldn't converge this step's saddle, so the barrier is only an estimate, which may be too high or too low. The top is no stationary point: DFT relaxed it with its reacting coordinates held where PET-MAD's path was highest, and with springs on any other bond within the adsorbate that was about to part. ", "reaction_energy_eV": {"rev-vdW-DF2": 0.28, "r²SCAN+rVV10": 0.35, "optB88-vdW": 0.18, "RPBE": 0.38, "range": "0.20 eV, 67% of their mean size (0.17 eV without RPBE)", "signs": "agree"}, "in_rev-vdW-DF2": {"apart": {"Ru(chd)(CO)3*": "Ru to 3 Ru; C to 3 Ru (×3); O to 1 Ru (×3)", "O*": "O to 3 Ru", "Ru(CO)3*": "Ru to 3 Ru; C to 3 Ru; C to 1 Ru (×2)", "cyclo[CH(O)CH2CH2CHCHCH]*": "O to 2 Ru; C to 1 Ru (×2); C to 2 Ru"}, "at_the_top": {"bonds_to_the_slab_Å": {"Ru1–Ru(s)": [2.55, 2.61, 2.92], "C4–Ru(s)": [2.52], "C18–Ru(s)": [2.07, 2.46], "O19–Ru(s)": [2.25], "C20–Ru(s)": [2.15, 2.21, 2.51], "O21–Ru(s)": [2.21], "O22–Ru(s)": [1.98, 2.02, 2.08]}, "own_bonds_Å": {"C2–C4": 1.46, "C4–C6": 1.42, "C6–C8": 1.51, "C8–C11": 1.53, "C2–C14": 1.35, "C11–C14": 1.5, "Ru1–C16": 1.91, "C16–O17": 1.16, "Ru1–C18": 1.97, "C18–O19": 1.24, "Ru1–C20": 1.99, "C20–O21": 1.25}, "bader_charge_e": -1.54, "bader_charges_e": {"Ru1": 0.5, "C2": -0.02, "C4": -0.11, "C6": 0.11, "C8": 0.04, "C11": 0.05, "C14": -0.03, "C16": 0.87, "O17": -1.11, "C18": 0.5, "O19": -1.08, "C20": 0.41, "O21": -1.07, "O22": -0.86}, "work_function_eV": {"clean": 5.29, "with_it": 4.96}, "d_band_centre_of_the_bonded_atoms_when_clean_eV": -1.46, "largest_move_of_a_slab_atom_Å": 0.25, "wavenumbers_cm-1": "384i 26 34 47 61 80 85 107 122 141 153 161 178 181 257 262 265 275 321 342 351 373 386 413 418 449 456 493 501 510 531 560 674 711 750 832 903 935 953 964 977 1049 1060 1123 1147 1169 1242 1285 1308 1352 1366 1385 1393 1409 1422 1456 1583 1943 2878 2896 2961 2984 2997 3038 3068 3088"}}, "notes": ["Whatever has over nine atoms other than H is in a wider cell than the rest. Each energy is taken against its own cell's clean slab."], "notes_on_the_results": {"doubts": ["Ru(CO)3* has a ligand that touches its Ru only by another atom than the usual C, which is 2.60 Å away."]}, "run_times": ["a search for a fragment's poses with the learned potential PET-MAD (121 atoms): 662 s on 16 vCPUs (AMD EPYC).", "a search for a step's saddles with the learned potential PET-MAD (122 atoms): 4,484 s on 16 vCPUs (AMD EPYC).", "rev-vdW-DF2 search for a saddle and its ends in our DFT code, with the learned potential PET-MAD choosing the steps (122 atoms): 13,636 s on 16 vCPUs (AMD EPYC).", "rev-vdW-DF2 relaxation of a slab in our DFT code (100 atoms): 82 s on 16 vCPUs (AMD EPYC).", "rev-vdW-DF2 single point on a slab in our DFT code, with a search for lower electronic states, 2 runs (100 atoms): 47 to 779 s each on 16 vCPUs (AMD EPYC).", "r²SCAN+rVV10 single point on a slab in our DFT code, with a search for lower electronic states, 2 runs (100 to 122 atoms): 266 to 536 s each on 16 vCPUs (AMD EPYC).", "optB88-vdW single point on a slab in our DFT code, with a search for lower electronic states, 2 runs (100 to 122 atoms): 78 to 191 s each on 16 vCPUs (AMD EPYC).", "RPBE single point on a slab in our DFT code, with a search for lower electronic states, 2 runs (100 to 122 atoms): 54 to 158 s each on 16 vCPUs (AMD EPYC).", "searches for saddles and their ends with a learned potential, and not DFT (122 atoms): 30 s on one shared H100.", "a run of our DFT code that needed more memory (122 atoms): 1,148 s on 16 vCPUs (AMD EPYC).", "rev-vdW-DF2 single point on a slab in our DFT code, with a search for lower electronic states (122 atoms): 555 s on 32 vCPUs (AMD EPYC).", "rev-vdW-DF2 force constants of an adsorbate by finite differences in our DFT code, 4 runs (122 atoms): 1,199 to 1,815 s each on 16 vCPUs (AMD EPYC)."]}